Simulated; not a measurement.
{"material": "amorphous Al₅₀Si₂₄Zr₂₀Y₆ oxynitride with 31% N", "family": "silicate glasses and oxynitrides", "design": {"base": "Al", "second": "Si", "second_percent": 24, "third": "Y", "third_percent": 6, "fourth": "Zr", "fourth_percent": 20, "nitrogen": 31}, "nominal_atomic_percent": {"Al": 20.09, "N": 18.55, "O": 41.28, "Si": 9.64, "Y": 2.41, "Zr": 8.03}, "method": "One cell of this glass, which learned potentials quenched from the melt and DFT then relaxed. One cell's values scatter about the glass's. Springs kept the hot anions from pairing. So fast a quench leaves more disorder than a real glass has, and the composition may really crystallise or unmix. VASP then calculated the cells in r²SCAN+rVV10 at one k-point, without spin. A cell counts as relaxed if no force is over 0.15 eV/Å. A learned potential proposes how the ions follow a strain or a field, and directions in which it slides are pinned. That can leave one cell's modulus a fifth too high. The moduli are Voigt's averages, an upper bound. Neighbours are counted within 1.32 times the cation's usual distance to its three nearest anions, and their means are over the cations. The mean bond length averages each kind of bond's median. The formation energy is from the elements' crystals and molecules, whose runs had their own cutoff and k-meshes, with no correction. The electrons' responses are plain r²SCAN's. The spectrum is of independent electrons on a finer mesh, with the empty bands raised by HSE06's shift. Tauc's line is fitted where α is 30,000 to 200,000 per cm, and no gap is given where it ends well below the cells' lowest transitions. The index is at 633 nm, from ε∞ in a finite field, with that spectrum's dispersion.", "check_against_measurements": {"summary": "Against measurements on dense films and bulk glasses of oxides and oxynitrides, this method's mean error, and its root-mean-square error in a change, were: density 1% low and 5% (45 cases); Young's modulus 18% low and 21% (29 cases); index 1% high and 3% (34 cases); dielectric constant κ 3% low and 37% (76 cases); Tauc gap 13% low and 23% (31 cases, and 1 with no value). Over amorphous materials of all sorts, they were 1% high and 2% for 50 bond lengths, and 1% high and 13% for 53 coordination numbers. No formation energy or thermal conductivity was compared.", "properties": {"density": {"bar": "met", "least_change_taken_as_resolved": "12%"}, "Young's modulus": {"bar": "missed, with an error in a change of 21% (23% among films), against a bar of 11% and 64% for predicting no change", "least_change_taken_as_resolved": "26%"}, "refractive index": {"bar": "missed, with an error in a change of 4.1% among films, against a bar of 3.5% and 19% for predicting no change", "least_change_taken_as_resolved": "7%"}, "dielectric constant κ": {"bar": "missed, with an error in a change of 37% (45% among films), against a bar of 15% and 90% for predicting no change", "least_change_taken_as_resolved": "57%"}, "Tauc gap": {"bar": "missed, with an error in a change of 23%, against a bar of 9% and 39% for predicting no change", "least_change_taken_as_resolved": "26%"}, "mean bond length": {"bar": "missed, with an error in a change of 2.7% among films, against a bar of 2% and 22% for predicting no change", "least_change_taken_as_resolved": "4%"}, "mean coordination number": {"bar": "missed, with an error in a change of 13% (15% among films), against a bar of 10% and 69% for predicting no change", "least_change_taken_as_resolved": "17%"}}}, "atoms_in_the_cell": {"Al": 20, "N": 18, "O": 42, "Si": 10, "Y": 2, "Zr": 8}, "density_g_per_cm3": 3.659, "youngs_modulus_gpa": 151.899, "mean_coordination": 4.65, "mean_bond_length_angstrom": 1.915, "formation_energy_ev_per_atom": -2.656, "bulk_modulus_gpa": 113.537, "shear_modulus_gpa": 59.474, "failures": [], "structure_from_the_learned_potential": {"cubic_cell_side_angstrom": 10.66, "positions_angstrom": {"Al": [[6.419, 7.388, 4.738], [3.996, 6.157, 10.383], [8.227, 10.157, 4.81], [0.427, 4.0, 7.906], [5.357, 1.327, 9.349], [9.212, 8.542, 1.327], [4.046, 5.429, 5.778], [5.478, 7.363, 7.926], [2.711, 3.945, 1.771], [9.209, 6.975, 4.342], [0.957, 6.339, 5.696], [2.823, 8.405, 9.067], [1.539, 8.117, 0.768], [6.395, 2.329, 2.325], [2.722, 0.374, 5.526], [1.268, 1.53, 7.799], [6.477, 4.824, 3.538], [2.925, 3.079, 9.946], [3.998, 2.451, 7.117], [7.911, 3.07, 9.054]], "N": [[6.443, 4.132, 1.863], [3.265, 9.445, 4.778], [5.765, 10.417, 10.153], [1.917, 9.657, 10.314], [4.523, 7.805, 9.385], [9.873, 10.256, 0.483], [5.658, 5.267, 9.862], [0.132, 0.274, 8.437], [2.056, 6.955, 10.022], [6.125, 2.964, 4.211], [10.592, 2.922, 3.372], [6.86, 3.838, 7.534], [2.781, 6.746, 5.376], [3.879, 3.633, 5.785], [7.5, 8.876, 0.895], [6.443, 2.599, 10.14], [9.539, 0.226, 3.706], [8.65, 0.655, 6.282]], "O": [[5.094, 8.009, 6.258], [10.545, 5.632, 4.295], [5.476, 1.456, 7.447], [5.635, 8.41, 3.562], [8.163, 4.44, 10.362], [4.467, 6.853, 1.266], [10.482, 7.521, 0.469], [1.42, 0.297, 2.221], [7.167, 7.206, 8.02], [3.646, 1.437, 9.841], [9.66, 4.984, 1.875], [2.694, 8.716, 7.356], [1.548, 5.019, 2.435], [10.484, 7.768, 5.567], [0.039, 5.017, 10.048], [0.44, 2.623, 6.712], [1.757, 8.066, 2.451], [2.273, 2.449, 0.959], [9.586, 8.106, 2.999], [3.255, 4.566, 0.199], [8.53, 3.279, 5.624], [4.864, 5.726, 7.365], [9.947, 2.701, 0.455], [3.906, 1.329, 4.591], [3.778, 3.669, 3.072], [8.551, 9.519, 8.294], [6.598, 0.231, 4.647], [5.247, 5.883, 4.473], [7.802, 1.341, 1.794], [2.836, 1.125, 7.133], [8.696, 5.872, 6.307], [7.924, 8.391, 5.279], [9.296, 3.912, 8.075], [1.002, 5.359, 7.094], [1.027, 0.445, 5.316], [10.295, 7.219, 8.573], [1.522, 2.948, 8.878], [4.162, 3.514, 8.513], [7.604, 6.19, 3.942], [4.941, 1.215, 2.161], [8.359, 1.354, 8.886], [4.074, 9.501, 1.821]], "Si": [[0.394, 6.602, 9.831], [3.418, 8.242, 5.99], [6.492, 4.173, 0.213], [9.636, 4.265, 0.429], [0.376, 10.278, 9.96], [5.484, 4.541, 8.36], [0.115, 4.578, 3.04], [4.374, 2.93, 4.347], [9.119, 0.3, 7.885], [8.334, 4.406, 6.802]], "Y": [[3.645, 7.327, 3.135], [0.675, 9.394, 3.848]], "Zr": [[10.191, 1.311, 2.019], [3.101, 0.548, 1.022], [10.164, 1.842, 5.072], [5.544, 8.635, 0.458], [7.675, 0.2, 0.113], [6.882, 1.949, 5.971], [8.857, 7.753, 7.325], [4.926, 10.309, 3.592]]}}, "structure_relaxed_by_dft": {"cubic_cell_side_angstrom": 10.638, "positions_angstrom": {"Al": [[6.398, 7.379, 4.743], [3.97, 6.152, 10.346], [8.206, 10.143, 4.794], [0.42, 3.989, 7.922], [5.338, 1.33, 9.333], [9.206, 8.512, 1.316], [4.027, 5.413, 5.769], [5.474, 7.348, 7.904], [2.697, 3.938, 1.762], [9.185, 6.958, 4.337], [0.947, 6.321, 5.699], [2.826, 8.405, 9.045], [1.55, 8.094, 0.769], [6.379, 2.325, 2.315], [2.721, 0.358, 5.518], [1.261, 1.51, 7.778], [6.462, 4.816, 3.534], [2.91, 3.067, 9.931], [3.982, 2.441, 7.108], [7.894, 3.07, 9.038]], "N": [[6.432, 4.128, 1.863], [3.266, 9.416, 4.761], [5.746, 10.405, 10.159], [1.926, 9.634, 10.291], [4.52, 7.799, 9.358], [9.87, 10.212, 0.501], [5.64, 5.274, 9.842], [0.126, 0.246, 8.414], [2.07, 6.939, 9.991], [6.109, 2.95, 4.193], [10.589, 2.921, 3.359], [6.839, 3.837, 7.511], [2.764, 6.729, 5.373], [3.87, 3.618, 5.772], [7.5, 8.847, 0.854], [6.416, 2.612, 10.107], [9.515, 0.241, 3.694], [8.622, 0.644, 6.272]], "O": [[5.091, 7.986, 6.231], [10.521, 5.618, 4.297], [5.465, 1.45, 7.444], [5.644, 8.39, 3.537], [8.142, 4.446, 10.335], [4.443, 6.843, 1.255], [10.473, 7.493, 0.463], [1.431, 0.294, 2.231], [7.163, 7.173, 7.98], [3.633, 1.429, 9.825], [9.647, 4.984, 1.86], [2.688, 8.721, 7.336], [1.555, 5.033, 2.427], [10.459, 7.754, 5.563], [0.038, 5.004, 9.997], [0.416, 2.617, 6.718], [1.753, 8.048, 2.451], [2.253, 2.439, 0.959], [9.562, 8.087, 2.992], [3.239, 4.557, 0.192], [8.504, 3.276, 5.605], [4.846, 5.716, 7.35], [9.923, 2.693, 0.438], [3.898, 1.316, 4.581], [3.756, 3.655, 3.065], [8.503, 9.507, 8.31], [6.586, 0.238, 4.635], [5.235, 5.863, 4.473], [7.778, 1.336, 1.786], [2.831, 1.118, 7.115], [8.701, 5.868, 6.289], [7.911, 8.379, 5.27], [9.269, 3.902, 8.06], [1.004, 5.343, 7.1], [1.025, 0.439, 5.311], [10.292, 7.237, 8.547], [1.514, 2.924, 8.866], [4.145, 3.508, 8.5], [7.586, 6.176, 3.948], [4.927, 1.221, 2.148], [8.353, 1.362, 8.881], [4.062, 9.472, 1.826]], "Si": [[0.412, 6.591, 9.794], [3.409, 8.22, 5.975], [6.469, 4.179, 0.216], [9.614, 4.259, 0.417], [0.378, 10.234, 9.938], [5.467, 4.537, 8.348], [0.122, 4.58, 3.029], [4.36, 2.916, 4.334], [9.092, 0.3, 7.872], [8.313, 4.407, 6.788]], "Y": [[3.637, 7.308, 3.127], [0.672, 9.363, 3.848]], "Zr": [[10.186, 1.304, 2.016], [3.103, 0.538, 1.024], [10.151, 1.843, 5.063], [5.536, 8.603, 0.46], [7.659, 0.194, 0.1], [6.863, 1.958, 5.965], [8.845, 7.763, 7.3], [4.925, 10.285, 3.577]]}}, "run_times": ["melt and quench on the learned potential PET-MAD-S 1.6 (with VASP's single points, to correct its pressure), 6 runs (97 to 102 atoms): 4,363 to 7,071 s each on 4 vCPUs (AMD EPYC).", "r²SCAN+rVV10 relaxation in VASP, 6 runs (97 to 102 atoms): 242 to 807 s each on 16 vCPUs (AMD EPYC, Intel Xeon).", "r²SCAN response to a field in VASP, 4 runs (97 to 102 atoms): 809 to 1,840 s each on 16 vCPUs (AMD EPYC, Intel Xeon).", "r²SCAN+rVV10 force constants in VASP, 4 runs (97 to 102 atoms): 469 to 669 s each on 16 vCPUs (AMD EPYC).", "r²SCAN+rVV10 elastic constants in VASP, 6 runs (97 to 102 atoms): 725 to 1,243 s each on 16 vCPUs (AMD EPYC, Intel Xeon).", "HSE06 levels in VASP, 4 runs (97 to 102 atoms): 108 to 189 s each on 16 vCPUs (AMD EPYC, Intel Xeon).", "r²SCAN optical spectrum in VASP, 4 runs (97 to 102 atoms): 362 to 618 s each on 16 vCPUs (AMD EPYC)."]}